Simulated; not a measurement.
{"formula": "FeZn3", "space_group": "P6_3/mmc", "property": "Bader charges", "method": {"name": "r²SCAN, with Bader's analysis of the density", "program": "our DFT code", "known_error": "In our tests on over 100 crystals, our DFT code's and VASP's mean charges of an element differed by 0.01 e in the median, and by about 0.3 e at most, in perchlorates, where our DFT code's match a calculation with all the electrons."}, "notes": ["Sites are numbered by element in the order of the structure's list, and are given only where an element's atoms differ by 0.05 e or more.", "A range is over the atoms of one site, which the magnetic order or its distortion makes unlike.", "A Bader charge is not an oxidation state: in a salt it's usually smaller, and in an alloy it also counts how the atoms share the space.", "Our own script averages the atoms' charges, and gives any maximum of the density on a bond between two like atoms of a non-metal or metalloid to those atoms.", "Electrons between the atoms, as in an electride, count as an atom's unless the density has a maximum there.", "The remaining notes are on the crystal's structure and ground state.", "r²SCAN puts the magnetic metals Cr, Fe and Co too low in energy beside many of their compounds, so one that has been made can seem unstable, most of all where that element is among its competing phases.", "r²SCAN can give a metal moments that are too large, or that the real one lacks, and can choose the wrong order."], "caution": "The crystal's structure or ground state is in some doubt; see the notes after the results.", "values": {"mean_charges_e": {"Fe": 0.13, "Zn": -0.04}, "charges_of_unlike_sites_e": {"Fe1": {"from": 0.1, "to": 0.18}, "Fe2": 0.13}, "mean_basin_volumes_Å3": {"Fe": 12.8, "Zn": 13.2}}, "structure": {"cell": {"a": 5.284, "c": 8.671}, "sites": [["Fe", "2a", 0, 0, 0], ["Fe", "2c", "1/3", "2/3", 0.25], ["Zn", "6g", 0.5, 0, 0], ["Zn", "6h", 0.8361, 0.6722, 0.25]], "relaxed_in": "r²SCAN", "starting_structure": "a calculated one from the Alexandria database"}, "ground_state": {"method": "r²SCAN", "program": "our DFT code", "energy_above_hull_meV_per_atom": 24, "magnetic_order": "ferrimagnetic", "kind_of_order_is_decided_in_this_method": false}, "notes_on_the_results": {"notes": ["The remaining notes are on the crystal's structure and ground state.", "Another structure of this formula, one built by analogy in space group Pm-3m, lies 22 meV per atom below the crystal.", "The magnetic order is undecided, since the lowest states are too close to rank with confidence.", "A non-collinear magnetic order, of which none was calculated, is likely to be lower."]}, "run_times": {"this_property": ["Our DFT code, r²SCAN single point with Bader charges (16 atoms, 450 k-points, spin-polarised): 52 s on 16 vCPUs (Intel Xeon)."]}}